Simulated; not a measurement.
{"material": "Rh(111) on ZrN(110) (rock salt structure)", "family": "metal films on conducting carbides and nitrides", "design": {"metal": "Rh(111)", "substrate": "ZrN(110)"}, "interface": "Rh(111) on ZrN(110) (rock salt structure)", "metal_structure": "fcc", "model": "A clean film on a clean face, at 0 K. It is strained to a common cell with at least six of its atoms to a layer, and never to a smaller one or a multiple of that, even where the two lattices match, so it usually meets the face at many different sites. The work of adhesion is the work to part them, or twice the metal's surface energy if that is less. The contact angle follows from it by the Young–Dupré equation.", "method": "r²SCAN+rVV10 with PAW at 450 eV, in the DFT code. The learned potential PET-MAD searched for the face's reconstruction and the film's placing, and DFT relaxed the lowest that it found, with the ceramic's lower half held and the film's outer layers rigid. There is no dipole correction. Each material's crystal and surface energy, and an insulator's band edges, were calculated once beforehand, and aren't among this design's timed runs.", "check_against_measurements": {"summary": "The work of adhesion was compared with published wetting, mostly read at second hand (Samsonov 1980, Xiao 1996, Nicholas 1998, Frage 2002, and others). Nearly all is of liquid drops, whose works were divided by 0.78, the median ratio of the liquids' measured tensions to the calculated surface energies. Only six pairs on these crystals were scored, too few for a verdict. Changes between Ag, Cu, Co and Ni on TiN were 0.89 J/m² off, against 1.68 for predicting none. The one change of substrate was 2.7 J/m² off, against a single doubtful angle for Co on ZrN, so the least change is supported only for a change of metal. On TiN and TiC, Ag, Cu, Co and Sn came out 0.5 to 1.2 J/m² too high. Pairs that reacted in the laboratory or were disputed were left out, though some are allowed here, such as Co on TiC. The angle was not scored, and the height is unchecked. Those six are all on the rock salt structure. Two that were found later, Cu on Mo₂C and Ag on Ti₂SnC, were missed by 0.1 and 0.2 J/m². The second was calculated to wet fully, so its value is just twice silver's surface energy. The other structures are unchecked, as are films of Sb, Bi and compounds.", "properties": {"work of adhesion": {"bar": "missed, with an error in a change of 1.30 J/m² where at most 0.45 was allowed, on 4 independent changes where 8 were needed", "least_change_taken_as_resolved": "1.5 J/m²"}}}, "work_of_adhesion_J_per_m2": 3.82, "work_to_part_J_per_m2": 3.82, "work_to_part_before_sides_relax_J_per_m2": 4.47, "work_to_part_by_PET_MAD_J_per_m2": 3.32, "given_back_as_sides_relax_J_per_m2": {"film": 0.45, "ceramic": 0.21}, "contact_angle_degrees": 64, "metal_surface_energy_J_per_m2": 2.67, "ceramic_surface_energy_mean_of_both_faces_J_per_m2": 3.06, "first_layer_above_highest_ceramic_atom_angstrom": 2.14, "first_layer_to_nearest_ceramic_atom": {"Rh–Zr": {"least_angstrom": 2.46, "mean_angstrom": 2.71, "film_atoms": 12, "film_atoms_near_the_least": 8, "near_means_within_angstrom": 0.35}, "Rh–N": {"least_angstrom": 2.13, "mean_angstrom": 2.84, "film_atoms": 12, "film_atoms_near_the_least": 4, "near_means_within_angstrom": 0.35}}, "in_the_top_angstrom_of_a_cell_of_the_bare_face": "1 N and 1 Zr", "area_angstrom2": 74.1, "film_principal_strains": [0.0069, -0.0135], "angle_as_laid_between_film_shortest_in_plane_bond_and_face_shortest_repeat_degrees": 25.2, "k_mesh": [3, 3, 1], "structure_relaxed_by_PET_MAD": {"cell_angstrom": [[-6.473, 4.577, 0.0], [-3.237, -9.154, 0.0], [0.0, 0.0, 27.887]], "elements": ["Zr", "Zr", "Zr", "Zr", "Zr", "N", "N", "N", "N", "N", "Zr", "Zr", "Zr", "Zr", "Zr", "N", "N", "N", "N", "N", "Zr", "Zr", "Zr", "Zr", "Zr", "N", "N", "N", "N", "N", "Zr", "Zr", "Zr", "Zr", "Zr", "N", "N", "N", "N", "N", "Zr", "Zr", "Zr", "Zr", "Zr", "N", "N", "N", "N", "N", "Zr", "Zr", "Zr", "Zr", "Zr", "N", "N", "N", "N", "N", "Rh", "Rh", "Rh", "Rh", "Rh", "Rh", "Rh", "Rh", "Rh", "Rh", "Rh", "Rh", "Rh", "Rh", "Rh", "Rh", "Rh", "Rh", "Rh", "Rh", "Rh", "Rh", "Rh", "Rh", "Rh", "Rh", "Rh", "Rh", "Rh", "Rh", "Rh", "Rh", "Rh", "Rh", "Rh", "Rh", "Rh", "Rh", "Rh", "Rh", "Rh", "Rh", "Rh", "Rh", "Rh", "Rh", "Rh", "Rh"], "positions_angstrom": [[-4.854, -2.287, 5.529], [-4.854, 2.29, 5.529], [-1.617, -2.287, 5.529], [-4.854, -6.864, 5.529], [-8.09, -2.287, 5.529], [-4.854, -4.577, 5.5], [-4.854, 0.0, 5.5], [-8.091, 0.0, 5.5], [-1.617, 0.0, 5.5], [-8.091, -4.577, 5.5], [-6.472, -4.576, 6.931], [-6.472, 0.001, 6.931], [-3.235, -4.576, 6.931], [-3.235, 0.001, 6.931], [-9.708, -4.576, 6.931], [-6.472, -2.288, 6.994], [-6.472, 2.29, 6.994], [-3.236, -2.288, 6.994], [-6.472, -6.865, 6.994], [-3.236, -6.865, 6.994], [-4.855, -2.288, 8.634], [-4.855, 2.289, 8.634], [-1.618, -2.288, 8.634], [-4.855, -6.866, 8.634], [-8.091, -2.288, 8.634], [-4.855, -4.577, 8.634], [-4.855, -0.0, 8.634], [-1.618, -4.577, 8.634], [-1.618, -0.0, 8.634], [-8.091, -4.577, 8.634], [-6.482, -4.589, 10.256], [-6.47, 0.013, 10.256], [-3.24, -4.576, 10.254], [-3.233, 0.009, 10.274], [-0.012, -0.009, 10.274], [-6.474, -2.289, 10.221], [-6.484, 2.288, 10.297], [-3.21, -2.289, 10.267], [-3.227, 2.289, 10.296], [-3.265, -6.866, 10.266], [-4.857, -2.284, 11.885], [-4.86, 2.29, 11.972], [-1.613, -2.298, 12.005], [-4.87, -6.855, 12.007], [-8.1, -2.298, 11.885], [-4.866, -4.576, 11.945], [-4.849, -0.005, 11.976], [-8.092, -0.007, 11.942], [-1.624, -0.002, 11.97], [-8.105, -4.578, 11.977], [-6.459, -4.506, 13.582], [-6.502, -0.081, 13.567], [-3.242, -4.574, 13.557], [-3.221, -0.014, 13.586], [-9.743, -4.563, 13.592], [-6.476, -2.294, 13.19], [-6.446, 2.221, 13.411], [-3.291, -2.295, 13.368], [-6.505, -6.807, 13.411], [-3.187, -6.866, 13.362], [-4.495, -5.142, 15.813], [-6.576, -3.557, 15.971], [-6.837, -6.38, 15.555], [-7.232, -8.965, 15.927], [-4.062, -2.472, 15.397], [-8.854, -2.106, 15.372], [-8.904, -4.748, 15.915], [-9.337, -7.355, 15.532], [-6.322, -1.0, 15.964], [-4.718, -7.855, 15.834], [-11.436, -5.872, 15.837], [-8.419, 0.546, 15.814], [-3.562, -3.89, 17.99], [-5.666, -2.374, 18.089], [-6.01, -5.06, 18.038], [-6.25, -7.708, 18.044], [-6.523, -10.402, 18.019], [-7.907, -0.864, 18.012], [-8.147, -3.486, 18.067], [-8.393, -6.234, 17.992], [-8.721, -8.845, 18.072], [-10.292, -1.985, 18.003], [-10.565, -4.664, 18.03], [-10.833, -7.324, 18.032], [-2.663, -2.638, 20.199], [-4.821, -1.113, 20.199], [-5.09, -3.783, 20.199], [-5.36, -6.453, 20.199], [-5.63, -9.123, 20.199], [-6.978, 0.413, 20.199], [-7.248, -2.257, 20.199], [-7.518, -4.927, 20.199], [-7.788, -7.597, 20.199], [-9.406, -0.731, 20.199], [-9.676, -3.401, 20.199], [-9.945, -6.071, 20.199], [-4.461, -5.181, 22.387], [-6.619, -3.655, 22.387], [-6.889, -6.325, 22.387], [-7.158, -8.995, 22.387], [-4.192, -2.511, 22.387], [-8.776, -2.13, 22.387], [-9.046, -4.8, 22.387], [-9.316, -7.47, 22.387], [-6.349, -0.985, 22.387], [-4.731, -7.851, 22.387], [-11.474, -5.944, 22.387], [-8.507, 0.54, 22.387]]}, "structure_relaxed_by_DFT": {"cell_angstrom": [[-6.473, 4.577, 0.0], [-3.237, -9.154, 0.0], [0.0, 0.0, 27.887]], "elements": ["Zr", "Zr", "Zr", "Zr", "Zr", "N", "N", "N", "N", "N", "Zr", "Zr", "Zr", "Zr", "Zr", "N", "N", "N", "N", "N", "Zr", "Zr", "Zr", "Zr", "Zr", "N", "N", "N", "N", "N", "Zr", "Zr", "Zr", "Zr", "Zr", "N", "N", "N", "N", "N", "Zr", "Zr", "Zr", "Zr", "Zr", "N", "N", "N", "N", "N", "Zr", "Zr", "Zr", "Zr", "Zr", "N", "N", "N", "N", "N", "Rh", "Rh", "Rh", "Rh", "Rh", "Rh", "Rh", "Rh", "Rh", "Rh", "Rh", "Rh", "Rh", "Rh", "Rh", "Rh", "Rh", "Rh", "Rh", "Rh", "Rh", "Rh", "Rh", "Rh", "Rh", "Rh", "Rh", "Rh", "Rh", "Rh", "Rh", "Rh", "Rh", "Rh", "Rh", "Rh", "Rh", "Rh", "Rh", "Rh", "Rh", "Rh", "Rh", "Rh", "Rh", "Rh", "Rh", "Rh"], "positions_angstrom": [[-4.854, -2.287, 5.529], [-4.854, 2.29, 5.529], [-1.617, -2.287, 5.529], [-4.854, -6.864, 5.529], [-8.09, -2.287, 5.529], [-4.854, -4.577, 5.5], [-4.854, 0.0, 5.5], [-8.091, 0.0, 5.5], [-1.617, 0.0, 5.5], [-8.091, -4.577, 5.5], [-6.472, -4.576, 6.931], [-6.472, 0.001, 6.931], [-3.235, -4.576, 6.931], [-3.235, 0.001, 6.931], [-9.708, -4.576, 6.931], [-6.472, -2.288, 6.994], [-6.472, 2.29, 6.994], [-3.236, -2.288, 6.994], [-6.472, -6.865, 6.994], [-3.236, -6.865, 6.994], [-4.855, -2.288, 8.634], [-4.855, 2.289, 8.634], [-1.618, -2.288, 8.634], [-4.855, -6.866, 8.634], [-8.091, -2.288, 8.634], [-4.855, -4.577, 8.634], [-4.855, 0.0, 8.634], [-1.618, -4.577, 8.634], [-1.618, 0.0, 8.634], [-8.091, -4.577, 8.634], [-6.479, -4.589, 10.264], [-6.47, 0.008, 10.263], [-3.239, -4.579, 10.267], [-3.231, 0.006, 10.282], [-0.011, -0.01, 10.284], [-6.475, -2.291, 10.219], [-6.479, 2.284, 10.278], [-3.228, -2.29, 10.251], [-3.232, 2.289, 10.28], [-3.251, -6.868, 10.252], [-4.866, -2.286, 11.892], [-4.858, 2.286, 11.967], [-1.623, -2.3, 11.971], [-4.858, -6.859, 11.979], [-8.092, -2.301, 11.895], [-4.859, -4.576, 11.905], [-4.848, -0.003, 11.929], [-8.096, -0.008, 11.901], [-1.621, -0.002, 11.915], [-8.108, -4.581, 11.935], [-6.465, -4.541, 13.535], [-6.494, -0.05, 13.519], [-3.242, -4.571, 13.521], [-3.205, -0.023, 13.536], [-9.758, -4.574, 13.548], [-6.478, -2.294, 13.182], [-6.463, 2.238, 13.375], [-3.28, -2.298, 13.342], [-6.495, -6.817, 13.376], [-3.204, -6.863, 13.339], [-4.488, -5.15, 15.779], [-6.575, -3.566, 15.893], [-6.839, -6.375, 15.533], [-7.206, -8.968, 15.862], [-4.064, -2.488, 15.34], [-8.851, -2.101, 15.29], [-8.907, -4.753, 15.854], [-9.344, -7.362, 15.495], [-6.325, -1.003, 15.884], [-4.718, -7.847, 15.759], [-11.435, -5.884, 15.765], [-8.412, 0.54, 15.784], [-3.559, -3.88, 17.934], [-5.66, -2.365, 18.007], [-5.995, -5.041, 17.976], [-6.243, -7.709, 17.969], [-6.514, -10.382, 17.952], [-7.889, -0.858, 17.949], [-8.136, -3.478, 17.984], [-8.385, -6.214, 17.927], [-8.71, -8.836, 17.991], [-10.291, -1.983, 17.934], [-10.556, -4.648, 17.962], [-10.833, -7.313, 17.954], [-2.656, -2.632, 20.118], [-4.814, -1.106, 20.118], [-5.084, -3.776, 20.118], [-5.354, -6.446, 20.118], [-5.623, -9.116, 20.118], [-6.972, 0.419, 20.118], [-7.242, -2.251, 20.118], [-7.511, -4.921, 20.118], [-7.781, -7.591, 20.118], [-9.399, -0.725, 20.118], [-9.669, -3.395, 20.118], [-9.939, -6.065, 20.118], [-4.455, -5.175, 22.305], [-6.612, -3.649, 22.305], [-6.882, -6.319, 22.305], [-7.152, -8.989, 22.305], [-4.185, -2.505, 22.305], [-8.77, -2.124, 22.305], [-9.04, -4.794, 22.305], [-9.309, -7.464, 22.305], [-6.343, -0.979, 22.305], [-4.724, -7.845, 22.305], [-11.467, -5.938, 22.305], [-8.5, 0.546, 22.305]]}, "run_times": ["search of a film's placings with PET-MAD (108 atoms): 78 s on 16 vCPUs (AMD EPYC).", "r²SCAN+rVV10 relaxation of a slab, 5 runs (48 to 108 atoms): 71 to 623 s each on 16 vCPUs (AMD EPYC, Intel Xeon)."]}